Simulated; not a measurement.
{"formula": "MnTa2S6", "space_group": "C2/m", "property": "altermagnetism and spin splitting", "method": {"name": "r²SCAN+rVV10", "program": "dft", "known_error": "Its classing of a given order agreed with a second analysis for all 137 antiferromagnets in our tests, so it is as sure as the calculated order and structure."}, "notes": ["These values belong to the calculated collinear order, which may well not be the real one, and another order would have others.", "In the calculated order, spins are opposed in half of the Mn–Mn pairs at 3.29 Å. The real crystal's pattern can be another.", "The values leave out spin–orbit coupling.", "The remaining notes are on the crystal's structure and ground state.", "r²SCAN+rVV10 can choose the wrong magnetic order, or give one to a crystal that really has none."], "caution": "The crystal's structure or ground state is in some doubt; see the notes after the results.", "values": {"is_altermagnet": false, "largest_spin_moment_within_a_sphere_μB": 3.12}, "structure": {"cell": {"a": 12.085, "b": 3.288, "c": 9.954, "beta": 117.39}, "sites": [["Mn", "2a", 0, 0, 0], ["Ta", "4i", 0.3195, 0, 0.7088], ["S", "4i", 0.0086, 0, 0.2345], ["S", "4i", 0.2123, 0, 0.124], ["S", "4i", 0.3371, 0, 0.4584]], "relaxed_in": "r²SCAN+rVV10", "starting_structure": "a calculated one from the Alexandria database"}, "ground_state": {"method": "r²SCAN+rVV10", "program": "dft", "energy_above_hull_meV_per_atom": 48, "magnetic_order": "antiferromagnetic"}, "notes_on_the_results": {"notes": ["It isn't an altermagnet, since a translation takes one spin's atoms to the other's, which makes the two spins' bands the same at every k-point. None of the orders that were searched is one.", "The remaining notes are on the crystal's structure and ground state.", "Another structure of this formula, one from Alexandria in space group C2/m too but with its atoms arranged differently, lies 15 meV per atom below the crystal.", "A non-collinear magnetic order, of which none was calculated, is likely to be lower.", "The ground state's band edges weren't searched for again with spin–orbit coupling, so its gap with that may be too wide.", "Calculated moments can open a gap as narrow as this crystal's in one that is really a metal, as r²SCAN's do in TaSe₂, though a real gap may also be wider."]}}